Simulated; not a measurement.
{"formula": "MgMn4S8", "space_group": "R-3m", "property": "plasma frequency and Fermi velocity", "method": {"name": "r²SCAN", "program": "The DFT code and BoltzTraP2 26.3.1", "known_error": "In our tests on 28 metals, its plasma frequencies missed the measured ones by 13% in the median and were mostly too high, most of all in the magnets Fe and FeSn, at 1.7 and 2.6 times the measured."}, "notes": ["BoltzTraP2 interpolated the bands from 231 irreducible k-points. The sums over the Fermi surface are at 300 K, without spin–orbit coupling. The plasma frequency is Drude's, unscreened. All electrons are taken to have one mean free path λ, which isn't calculated. Correlations that make electrons heavier are left out.", "These are the figures of the magnetic order that is given, and can change much with that order.", "The remaining notes are on the crystal's structure and ground state.", "Without a U, r²SCAN can turn an insulating sulfide or selenide with moments into a metal, as r²SCAN did GaV₄S₈ in our tests, though most such metals had no gap in HSE06 either.", "r²SCAN can give a metal moments that are too large, or that the real one lacks, and can choose the wrong order."], "caution": "Some of these results are doubtful; see the notes after them.", "values": {"plasma_frequency_eV": 0.8, "rms_fermi_velocity_1e5_m_per_s": 2.45, "resistivity_times_mean_free_path_1e-16_ohm_m2": 194, "lowest_plasma_frequency_eV": 0.78, "highest_plasma_frequency_eV": 0.82, "resistivity_times_mean_free_path_along_best_axis_1e-16_ohm_m2": 184, "resistivity_times_mean_free_path_along_worst_axis_1e-16_ohm_m2": 199, "spin_polarisation_of_current_percent": 14}, "structure": {"cell": {"a": 6.949, "c": 17.938}, "sites": [["Mg", "3a", 0, 0, 0], ["Mn", "3b", 0, 0, 0.5], ["Mn", "9e", 0.5, 0, 0], ["S", "6c", 0, 0, 0.2623], ["S", "18h", 0.1576, 0.8424, 0.5924]], "relaxed_in": "r²SCAN", "starting_structure": "a calculated one from the Materials Project"}, "ground_state": {"method": "r²SCAN", "program": "dft", "energy_above_hull_meV_per_atom": 35, "magnetic_order": "ferrimagnetic"}, "notes_on_the_results": {"notes": ["The plasma frequency is 0.78 eV in the ab plane and 0.82 along c, with a root mean square of 0.80.", "The resistivity times λ is 199 × 10⁻¹⁶ Ω m² in the ab plane and 184 along c, with a harmonic mean of 194.", "The mean plasma frequency is 0.60 eV for the majority spin and 0.52 eV for the minority spin, which add in squares. In these sums the two spins have 0.04 and 0.04 states per eV and atom, with root-mean-square velocities of 2.70 and 2.21 × 10⁵ m/s. With one relaxation time, the current's spin polarisation is 14%, in favour of the majority spin.", "In this method it has few carriers, whose number rests on a slight overlap of the bands, so these figures are only rough.", "The remaining notes are on the crystal's structure and ground state.", "The Mn ions lie on a symmetry axis and, by a rough count from the net moment, may have their d level partly filled, and no run started from a Jahn–Teller distortion that alternates from ion to ion. So r²SCAN could have missed a gap that needs such a distortion, or an order of the orbitals or charges."]}, "run_times": {"this_property": ["r²SCAN single point with band energies, 5 runs (13 atoms, 392 k-points, spin-polarised): from 13 s (bands at 44 k-points) to 2.5 min (bands at 320 k-points) on 16 vCPUs, summing to 4.2 min.", "BoltzTraP2, band interpolation and Boltzmann transport, 3 runs (13 atoms, 7 bands): from 3 s (44 irreducible k-points) to 4 s (231 irreducible k-points) on 4 vCPUs (Intel Xeon), summing to 10 s.", "Together these used 68 vCPU-minutes."]}}